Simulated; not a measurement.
{"formula": "NiMnIn2O6", "space_group": "P2_1/c", "property": "magnetic ground state among collinear orders", "method": {"name": "r²SCAN+U (U = 2.4 eV on Ni and 1.7 eV on Mn)", "program": "dft", "known_error": "On oxides and halides with a U in our tests, it told rightly whether a magnet has a net moment or is an antiferromagnet in 158 of 184, missed measured ordered moments by 0.3 μB on average, and gave an order to 10 of 11 that really have none."}, "notes": ["The moments are spins alone, and a site's is that within a sphere whose radius is about 0.4 of its atom's shortest bond.", "In our tests on oxides, the gap in r²SCAN with a U missed measured ones by 0.5 eV on average, and was about as often too wide as too narrow."], "caution": "Some of these results are doubtful; see the notes after them.", "structure": {"cell": {"a": 5.14, "b": 5.351, "c": 9.138, "beta": 124.03}, "sites": [["Ni", "2a", 0, 0, 0], ["Mn", "2d", 0.5, 0, 0.5], ["In", "4e", 0.2247, 0.0631, 0.7473], ["O", "4e", 0.1406, 0.1895, 0.4376], ["O", "4e", 0.245, 0.7062, 0.4281], ["O", "4e", 0.3882, 0.0577, 0.2621]], "relaxed_in": "r²SCAN+U (U = 2.4 eV on Ni and 1.7 eV on Mn)", "starting_structure": "a calculated one from the Materials Project"}, "values": {"magnetic_order": "ferromagnetic", "kind_of_order_is_decided_in_this_method": true, "net_moment_μB_per_formula_unit": 5.0, "magnetisation_T": 0.56, "site_moments_μB": {"Ni": 1.66, "Mn": 2.73}, "list_of_orders": [{"order": "parallel spins", "energy_meV_per_magnetic_atom": 0}, {"order": "spins opposed in none of the Mn–Ni pairs at 3.71 Å, half at 3.79 Å and none of the Ni–Ni pairs at 5.14 Å", "energy_meV_per_magnetic_atom": 4.5}, {"order": "spins opposed in none of the Mn–Ni pairs at 3.71 Å, all at 3.79 Å and none of the Ni–Ni pairs at 5.14 Å", "energy_meV_per_magnetic_atom": 9.9}, {"order": "spins opposed in all of the Mn–Ni pairs at 3.71 Å, none at 3.79 Å and none of the Ni–Ni pairs at 5.14 Å", "energy_meV_per_magnetic_atom": 25}, {"order": "Mn opposed to Ni (spins opposed in all of the Mn–Ni pairs at 3.71 Å, all at 3.79 Å and none of the Ni–Ni pairs at 5.14 Å)", "energy_meV_per_magnetic_atom": 36}]}, "measured": ["The measured magnetic order is antiferromagnetic, in an incommensurate pattern (quoted by Majumder et al., arXiv:2203.03676, 2022).", "A real order can be non-collinear, or repeat over a longer distance than any of the few arrangements that are calculated.", "Measured: ordered moment 2.17 μB (for Ni, 1.5 K, neutron powder diffraction).", "Measured: ordered moment 3 μB (for Mn, 1.5 K, neutron powder diffraction)."], "ground_state": {"method": "r²SCAN+U", "program": "dft", "energy_above_hull_meV_per_atom": 43}, "notes_on_the_results": {"notes": ["By their coarse meshes of k-points, the list's energies can be several meV off.", "The pairs that O bridges at over 140° are Mn–O–Ni at 3.71 Å (143°).", "This is the lowest state found from 19 collinear starts. The list's distances and energies, per Ni or Mn atom, are from rougher runs with fewer k-points, on the structure relaxed from parallel spins. With the two compared states relaxed and with the full k-points, the best other state of short period lies 8.8 meV per Ni or Mn atom higher. An order that turns over less often, as with two layers up and two down, lies closer to parallel spins, at +3.9 meV per Ni or Mn atom with the full k-points, but isn't counted as the best other state. The list leaves out further states, from +10.2 up."]}}